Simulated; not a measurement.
{"formula": "BiMg2MnO6", "space_group": "R3", "property": "phonon spectrum", "method": {"name": "harmonic phonons by finite displacements in r²SCAN+U", "program": "The DFT code for the forces and phonopy 4.13 for the interpolation, with our own scripts for the force constants and sums", "known_error": "In our tests on crystals that r²SCAN makes magnetic metals, the highest optical frequency at Γ, without any longitudinal shift, was typically 4% from the measured one and at worst 19% (12 crystals), but it gave a stable ferromagnet (hcp Co) a large imaginary mode in two programs."}, "notes": ["The force constants are from frozen waves at 4 distinct wavevectors, on a superlattice that is at least 10 Å across.", "The electrons are smeared by 0.15 eV, which weakens any anomaly that comes from the Fermi surface.", "The sums over the modes are given whether or not the crystal survives to each temperature, and leave out anharmonicity, thermal expansion, the electrons' part and the spins' part.", "The k-points can move a metal's low modes far: in our tests a denser mesh raised one by half in one metal, and made a large imaginary one real in another.", "An instability that the Fermi surface causes between the calculated wavevectors could be missed, as could a weak one to a uniform strain.", "The Debye temperature is that of a Debye spectrum with the same mean frequency, and can lie far from the usual one, which rests on the sound waves.", "The dispersion's lines are in the reciprocal axes of the conventional cell, and run from Γ up to the wave that doubles the primitive cell. A point with * is interpolated, which is least sure for the lowest branches, and can make a real mode imaginary.", "Wavevectors q are in the reciprocal axes of the conventional cell.", "The vibrations are calculated without spin–orbit coupling, which can shift them with such heavy atoms.", "The remaining notes are on the crystal's structure and ground state.", "In our tests on oxides, the gap in r²SCAN with a U missed measured ones by 0.5 eV on average, and was about as often too wide as too narrow.", "r²SCAN+U can choose the wrong magnetic order, or give one to a crystal that really has none."], "caution": "Some of these results are doubtful; see the notes after them.", "values": {"has_imaginary_modes": false, "highest_frequency_cm-1": 633, "optical_frequencies_at_gamma_cm-1": [149, 170, 170, 284, 284, 293, 300, 314, 314, 330, 330, 360, 386, 386, 400, 411, 411, 439, 448, 449, 449, 517, 517, 556, 556, 556, 613], "frequencies_at_zone_boundary_cm-1": {"q = (0, 1/2, 1)": [83, 92, 106, 165, 187, 220, 239, 260, 270, 279, 297, 313, 320, 338, 353, 375, 383, 387, 402, 425, 445, 459, 466, 485, 504, 532, 549, 559, 576, 633], "q = (1/2, 0, 1/2)": [86, 92, 104, 159, 183, 229, 247, 264, 281, 293, 306, 314, 320, 350, 354, 379, 386, 397, 407, 415, 446, 455, 474, 494, 506, 527, 564, 569, 576, 616], "q = (0, 0, 3/2)": [95, 95, 105, 162, 162, 202, 268, 268, 273, 298, 317, 317, 345, 345, 357, 382, 382, 386, 416, 416, 444, 462, 462, 505, 505, 553, 555, 557, 557, 615]}, "dispersion_cm-1": {"(ζ, 0, 0)": {"ζ = 0": [0, 0, 0, 149, 170, 170, 284, 284, 293, 300, 314, 314, 330, 330, 360, 386, 386, 400, 411, 411, 439, 448, 449, 449, 517, 517, 556, 556, 556, 613], "ζ = 3/4*": [84, 92, 103, 172, 178, 196, 251, 266, 284, 291, 304, 322, 329, 352, 359, 365, 385, 393, 404, 416, 448, 460, 467, 499, 509, 527, 544, 561, 573, 624], "ζ = 3/2": [83, 92, 106, 165, 187, 220, 239, 260, 270, 279, 297, 313, 320, 338, 353, 375, 383, 387, 402, 425, 445, 459, 466, 485, 504, 532, 549, 559, 576, 633]}, "(ζ, ζ, 0)": {"ζ = 0": [0, 0, 0, 149, 170, 170, 284, 284, 293, 300, 314, 314, 330, 330, 360, 386, 386, 400, 411, 411, 439, 448, 449, 449, 517, 517, 556, 556, 556, 613], "ζ = 1/3*": [84, 97, 103, 173, 194, 211, 247, 258, 268, 286, 304, 317, 331, 343, 358, 364, 380, 391, 411, 422, 444, 461, 468, 486, 494, 535, 555, 568, 580, 629], "ζ = 1/2": [83, 92, 106, 165, 187, 220, 239, 260, 270, 279, 297, 313, 320, 338, 353, 375, 383, 387, 402, 425, 445, 459, 466, 485, 504, 532, 549, 559, 576, 633]}, "(0, 0, ζ)": {"ζ = 0": [0, 0, 0, 149, 170, 170, 284, 284, 293, 300, 314, 314, 330, 330, 360, 386, 386, 400, 411, 411, 439, 448, 449, 449, 517, 517, 556, 556, 556, 613], "ζ = 3/4*": [65, 67, 91, 162, 164, 174, 269, 279, 287, 305, 312, 320, 322, 352, 367, 382, 383, 386, 407, 414, 440, 456, 459, 492, 508, 514, 553, 557, 561, 619], "ζ = 3/2": [95, 95, 105, 162, 162, 202, 268, 268, 273, 298, 317, 317, 345, 345, 357, 382, 382, 386, 416, 416, 444, 462, 462, 505, 505, 553, 555, 557, 557, 615]}}, "density_of_states": {"bin_width_cm-1": 40, "percent_of_modes": [0, 1, 8, 1, 7, 3, 8, 11, 9, 12, 7, 10, 7, 7, 6, 3]}, "mean_frequency_cm-1": 358, "mean_frequency_by_element_cm-1": {"Bi": 121, "Mg": 327, "Mn": 317, "O": 414}, "debye_temperature_of_the_mean_frequency_K": 686, "widest_gap_cm-1": 40, "branch_groups": [{"branches": 3, "range_cm-1": [0, 106], "kinetic_energy_percent": {"Bi": 82}}, {"branches": 3, "range_cm-1": [146, 229], "kinetic_energy_percent": {"O": 40, "Mn": 34, "Mg": 16}}, {"branches": 23, "range_cm-1": [237, 581], "kinetic_energy_percent": {"O": 68, "Mg": 23}}, {"branches": 1, "range_cm-1": [613, 633], "kinetic_energy_percent": {"O": 96}}], "zero_point_energy_meV_per_atom": 66.5, "vibrational_free_energy_meV_per_atom": {"50 K": 66, "100 K": 65, "200 K": 58, "298 K": 44, "600 K": -37, "1000 K": -199}, "vibrational_entropy_J_per_K_mol_atoms": {"50 K": 0.9, "100 K": 3.5, "200 K": 10.7, "298 K": 17.5, "600 K": 32.6, "1000 K": 44.8}, "isochoric_heat_capacity_J_per_K_mol_atoms": {"50 K": 2.0, "100 K": 6.3, "200 K": 14.8, "298 K": 19.2, "600 K": 23.3, "1000 K": 24.3}, "isochoric_specific_heat_at_298_K_J_per_g_K": 0.47, "mean_on_site_force_constant_N_per_m": {"Bi": 264, "Mg": 167, "Mn": 377, "O": 177}, "rms_displacement_along_one_axis_at_298_K_Å": {"Bi": 0.063, "Mg": 0.071, "Mn": 0.055, "O": 0.074}, "rms_displacement_along_one_axis_at_0_K_Å": {"Bi": 0.029, "Mg": 0.049, "Mn": 0.035, "O": 0.054}, "rms_displacement_by_axis_at_298_K_Å": {"Bi": {"c": 0.066, "perpendicular to c": 0.062}, "Mg": {"c": 0.075, "perpendicular to c": 0.07}, "Mn": {"c": 0.057, "perpendicular to c": 0.054}, "O": {"c": 0.078, "perpendicular to c": 0.072}}}, "structure": {"cell": {"a": 5.222, "c": 14.027}, "sites": [["Bi", "3a", 0, 0, 0], ["Mg", "3a", 0, 0, 0.21], ["Mg", "3a", 0, 0, 0.7215], ["Mn", "3a", 0, 0, 0.515], ["O", "9b", -0.0018, 0.6427, 0.7835], ["O", "9b", 0.0681, 0.3748, 0.2736]], "relaxed_in": "r²SCAN+U (U = 1.7 eV on Mn)", "starting_structure": "a calculated one from the Alexandria database"}, "ground_state": {"method": "r²SCAN+U", "program": "dft", "energy_above_hull_meV_per_atom": 110, "magnetic_order": "ferromagnetic"}, "notes_on_the_results": {"notes": ["The zone's boundary is listed only where a wave doubles the cell. The softest mode there has 87% of its kinetic energy on Bi. Bi moves furthest.", "It's calculated as a metal, without LO–TO splitting, so if the real crystal has a gap, the top of each band of modes may be too low.", "The forces are those of its calculated ferromagnetic order at 0 K."]}, "run_times": {"this_property": ["r²SCAN+U single point, 93 runs (spin-polarised): from 21 s (10 atoms, 648 k-points) to 85 s (20 atoms, 324 k-points) on 16 vCPUs, summing to 83 min.", "phonopy, phonon spectrum and thermal properties from given force constants (10 atoms): 3 s on 4 vCPUs (Intel Xeon).", "phonopy, phonon density of states from given force constants (10 atoms): 2 s on 4 vCPUs (Intel Xeon).", "phonopy, phonon dispersion from given force constants (10 atoms): 2 s on 4 vCPUs (Intel Xeon).", "Together these used 22 vCPU-hours."]}}